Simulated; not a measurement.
{"formula": "La2MgNi", "space_group": "P4/mmm", "property": "plasma frequency and Fermi velocity", "method": {"name": "r²SCAN", "program": "The DFT code and BoltzTraP2 26.3.1", "known_error": "In our tests on 28 metals, its plasma frequencies missed the measured ones by 13% in the median and were mostly too high, most of all in the magnets Fe and FeSn, at 1.7 and 2.6 times the measured."}, "notes": ["BoltzTraP2 interpolated the bands from 192 irreducible k-points. The sums over the Fermi surface are at 300 K, without spin–orbit coupling. The plasma frequency is Drude's, unscreened. All electrons are taken to have one mean free path λ, which isn't calculated. Correlations that make electrons heavier are left out."], "values": {"plasma_frequency_eV": 3.93, "rms_fermi_velocity_1e5_m_per_s": 4.7, "resistivity_times_mean_free_path_1e-16_ohm_m2": 15.8, "lowest_plasma_frequency_eV": 3.3, "highest_plasma_frequency_eV": 4.21, "resistivity_times_mean_free_path_along_best_axis_1e-16_ohm_m2": 13.6, "resistivity_times_mean_free_path_along_worst_axis_1e-16_ohm_m2": 23.3}, "structure": {"cell": {"a": 3.619, "c": 8.197}, "sites": [["La", "2g", 0, 0, 0.3004], ["Mg", "1c", 0.5, 0.5, 0], ["Ni", "1d", 0.5, 0.5, 0.5]], "relaxed_in": "r²SCAN", "starting_structure": "a calculated one from the Alexandria database"}, "ground_state": {"method": "r²SCAN", "program": "dft", "energy_above_hull_meV_per_atom": 63, "magnetic_order": "none"}, "notes_on_the_results": {"notes": ["The plasma frequency is 4.21 eV in the ab plane and 3.30 along c, with a root mean square of 3.93. On their own k-mesh, these sums have 0.72 states per eV and atom at the Fermi level.", "The resistivity times λ is 13.6 × 10⁻¹⁶ Ω m² in the ab plane and 23.3 along c, with a harmonic mean of 15.8."]}, "run_times": {"this_property": ["r²SCAN single point with band energies, 3 runs (4 atoms, 432 k-points): from 14 s (bands at 75 k-points) to 42 s (bands at 320 k-points) on 4 vCPUs (Intel Xeon), summing to 73 s.", "BoltzTraP2, band interpolation and Boltzmann transport, 2 runs (4 atoms, 4 bands): 4 s (192 irreducible k-points) and 5 s (75 irreducible k-points) on 4 vCPUs (AMD EPYC).", "Together these used 5.5 vCPU-minutes."]}}